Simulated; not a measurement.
{"formula": "K2Cu2GeBr6", "space_group": "C2/m", "property": "spin–orbit splittings at the band edges", "method": {"name": "r²SCAN with spin–orbit coupling", "program": "dft", "known_error": "In our tests on 11 semiconductors with no atom heavier than tellurium, r²SCAN's split-off energies were typically 5% under the measured ones (in Carrier and Wei, arXiv:cond-mat/0403409), while its gaps are usually too narrow, and its spin splittings have had only one test against measurement (Sakano et al., arXiv:1205.3005)."}, "notes": ["The bands, and so the gap, were made self-consistent with spin–orbit coupling, with no atom moved.", "The crystal has an inversion, which with time reversal keeps every level twofold, so no band's spins are split.", "Coordinates of k are in the reciprocal axes of the conventional cell.", "The remaining notes are on the crystal's structure and ground state.", "r²SCAN binds monovalent Cu in halides too weakly against divalent Cu and the metal, by 0.3 to 0.5 eV for each Cu atom in our tests against measurement. So it makes the real CuCl, CuBr and CuI unstable, and halides with less Cu too stable.", "r²SCAN+rVV10 puts Cu's and Ag's filled d levels too high, so such a compound's gap is typically 1 to 2 eV too narrow, and can close."], "values": {"r²SCAN_gap_without_the_coupling_eV": 1.6, "r²SCAN_gap_with_the_coupling_eV": 1.59, "valence_top_at": "near k = (0, 0.33, 0.5)", "conduction_bottom_at": "zone-boundary point k = (0, 0, 0.5)", "valence_spin_splitting_meV": 0, "valence_spin_splitting_coefficient_α_eV_Å": 0, "conduction_spin_splitting_meV": 0, "conduction_spin_splitting_coefficient_α_eV_Å": 0}, "structure": {"cell": {"a": 13.149, "b": 7.61, "c": 7.596, "beta": 121.46}, "sites": [["K", "4i", 0.2383, 0, 0.7101], ["Cu", "4i", 0.4518, 0, 0.3038], ["Ge", "2a", 0, 0, 0], ["Br", "4i", 0.2423, 0, 0.1388], ["Br", "8j", 0.0574, 0.247, 0.3105]], "relaxed_in": "r²SCAN+rVV10", "starting_structure": "a calculated one from the Alexandria database"}, "ground_state": {"method": "r²SCAN+rVV10", "program": "dft", "energy_above_hull_meV_per_atom": 71, "magnetic_order": "none"}, "notes_on_the_results": {"notes": ["Without the coupling, neither edge is a threefold level that lies clear of the other bands, so no split-off energy is given."]}, "run_times": {"this_property": ["r²SCAN single point, 2 runs (11 atoms): 6 s (3×3×3 k-mesh) and 15 s (5×5×5 k-mesh) on 4 vCPUs (Intel Xeon).", "r²SCAN single point with band energies (11 atoms, 3×3×3 k-mesh, bands at 76 k-points): 10 s on 16 vCPUs (Intel Xeon).", "r²SCAN single point with band energies, 4 runs (11 atoms, 3×3×3 k-mesh): from 7 s (bands at 8 k-points) to 11 s (bands at 32 k-points) on 4 vCPUs (Intel Xeon), summing to 35 s.", "r²SCAN+SOC single point with band energies (11 atoms, 3×3×3 k-mesh, with a search for the band edges over many further k-points): 14 s on 16 vCPUs (Intel Xeon).", "Together these used 10 vCPU-minutes."]}}